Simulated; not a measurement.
{"formula": "Ti8Ga4C3N", "space_group": "P-3m1", "property": "plasma frequency and Fermi velocity", "method": {"name": "r²SCAN", "program": "The DFT code and BoltzTraP2 26.3.1", "known_error": "In our tests on 28 metals, its plasma frequencies missed the measured ones by 13% in the median and were mostly too high, most of all in the magnets Fe and FeSn, at 1.7 and 2.6 times the measured."}, "notes": ["BoltzTraP2 interpolated the bands from 2150 irreducible k-points. The sums over the Fermi surface are at 300 K, without spin–orbit coupling. The plasma frequency is Drude's, unscreened. All electrons are taken to have one mean free path λ, which isn't calculated. Correlations that make electrons heavier are left out."], "structure": {"cell": {"a": 3.057, "c": 26.567}, "sites": [["Ti", "2d", "1/3", "2/3", 0.0431], ["Ti", "2d", "1/3", "2/3", 0.2085], ["Ti", "2d", "1/3", "2/3", 0.5419], ["Ti", "2d", "1/3", "2/3", 0.7053], ["Ga", "2d", "1/3", "2/3", 0.3767], ["Ga", "2d", "1/3", "2/3", 0.8743], ["C", "1a", 0, 0, 0], ["C", "2c", 0, 0, 0.2515], ["N", "1b", 0, 0, 0.5]], "relaxed_in": "r²SCAN", "starting_structure": "a calculated one, made by putting other elements into a structure from the Materials Project or the Crystallography Open Database and relaxing it with the learned potential PET-OMat"}, "values": {"plasma_frequency_eV": 3.39, "rms_fermi_velocity_1e5_m_per_s": 4.17, "resistivity_times_mean_free_path_1e-16_ohm_m2": 19.1, "lowest_plasma_frequency_eV": 1.61, "highest_plasma_frequency_eV": 3.99, "resistivity_times_mean_free_path_along_best_axis_1e-16_ohm_m2": 13.8, "resistivity_times_mean_free_path_along_worst_axis_1e-16_ohm_m2": 83.5}, "ground_state": {"method": "r²SCAN", "program": "dft", "energy_above_hull_meV_per_atom": 1, "magnetic_order": "none"}, "notes_on_the_results": {"notes": ["The plasma frequency is 3.99 eV in the ab plane and 1.61 along c, with a root mean square of 3.39. On their own k-mesh, these sums have 0.34 states per eV and atom at the Fermi level.", "The resistivity times λ is 13.8 × 10⁻¹⁶ Ω m² in the ab plane and 83.5 along c, with a harmonic mean of 19.1."]}, "run_times": {"this_property": ["r²SCAN single point with band energies, 10 runs (16 atoms, 338 k-points): from 9 s (bands at 48 k-points) to 45 s (bands at 1,075 k-points) on 16 vCPUs, summing to 4.3 min.", "BoltzTraP2, band interpolation and Boltzmann transport, 5 runs (16 atoms, 11 bands): from 4 s (48 irreducible k-points) to 37 s (2,150 irreducible k-points) on 4 vCPUs (AMD EPYC), summing to 58 s.", "Together these used 73 vCPU-minutes."]}}